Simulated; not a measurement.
{"formula": "Y3Ga5ZrO14", "space_group": "P321", "property": "second-order optical susceptibility", "method": {"name": "r²SCAN perturbation theory to third order, for the electrons at low frequency with the ions held", "program": "The DFT code, with our own scripts for the figures over directions", "known_error": "In our tests on 17 crystals with gaps over 1.5 eV in r²SCAN, a main entry was typically 15% from the one measured with infrared light and at worst 3 times it, in NaNO₂, and small entries were far rougher."}, "notes": ["The response has local fields but no excitons, and keeps r²SCAN's own gap, which is about 4.5 eV on its k-mesh, though a mesh can miss the band edges.", "d is half of χ⁽²⁾, in Voigt's notation with x along a and z along c. Symmetry, and Kleinman's at low frequency, gives the entries that aren't listed, and all change sign in the inverted crystal.", "A powder's d is Kurtz and Perry's root mean square over orientations, which ignores phase matching. The largest d is a size, without its sign.", "Miller's ratio is the powder's d over the cube of the mean linear susceptibility.", "The remaining notes are on the crystal's structure and ground state.", "The gap in r²SCAN is typically 20 to 30% too narrow, by our tests."], "caution": "Some of these results are doubtful; see the notes after them.", "values": {"powder_d_pm_per_V": 1.33, "largest_d_with_pump_and_harmonic_polarised_alike_pm_per_V": 1.93, "light_polarised_for_that_d": "along a", "d_pm_per_V": {"d11": -1.93}, "refractive_indices_for_light_polarised": {"across c": 1.93, "along c": 1.99}, "miller_ratio_pm_per_V": 0.06}, "structure": {"cell": {"a": 8.015, "c": 5.097}, "sites": [["Y", "3e", 0.4256, 0, 0], ["Ga", "2d", "1/3", "2/3", 0.4641], ["Ga", "3f", 0.7533, 0, 0.5], ["Zr", "1a", 0, 0, 0], ["O", "2d", "1/3", "2/3", 0.8182], ["O", "6g", 0.072, 0.2333, 0.7507], ["O", "6g", 0.1338, 0.6718, 0.2873]], "relaxed_in": "r²SCAN", "starting_structure": "a guess, made by putting other elements into another crystal's structure, and relaxing or resizing it with learned potentials"}, "ground_state": {"method": "r²SCAN", "program": "dft", "energy_above_hull_meV_per_atom": 80, "magnetic_order": "none"}, "notes_on_the_results": {"notes": ["A vibration at Γ is imaginary, at 46i cm⁻¹, so in r²SCAN the crystal would distort, unless zero-point motion or heat holds it. The values are for the structure as it stands."]}, "run_times": {"this_property": ["r²SCAN DFPT Raman tensors and χ⁽²⁾ with their ground state (23 atoms, 12 k-points, 45-point k-mesh for the density and further k-points of its own for the field's response): 58 s on 16 vCPUs (AMD EPYC)."]}}